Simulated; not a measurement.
{"material": "amorphous SiO₂/largely crystalline HfO₂ with an oxide layer of 75% Zr and 25% Ca", "family": "dipole layers between amorphous silica and largely crystalline hafnia", "design": {"dopant": "Zr", "codopant": "Ca", "share": 25}, "added_cations_1e14_per_cm2": {"Ca": 1.81, "Zr": 5.44}, "method": "Learned potentials made this structure. NEP89 quenched the two films, and PET-MAD relaxed them, and then, with every mass set to 25 u, melted the middle of the stack at 5000 K, held it at 3200 K for 4.5 ps, cooled it to 1400 K in 9 ps and then to 100 K, and relaxed it. r²SCAN at 500 eV (PAW, Γ point, dipole correction) then relaxed it for up to 12 steps, towards 0.12 eV/Å. Atoms tagged 0 stayed where the potentials put them, and those tagged 2 moved as one body. The undoped stacks' and crystalline oxides' values were calculated beforehand in the DFT code, with the same PAW files. A threshold shift is the vacuum step of a blank, which is the same stack with a layer of HfO₂, less this stack's.", "check_against_measurements": "This method missed its check: for six elements, differences between mean shifts were 0.32 V off, where 0.25 was allowed and predicting no change gives 0.44. That supports a large change's direction, and not its size. The other quantities are unchecked. No measured shift was compared for Ca. No measured shift was compared for Zr.", "limits": "There is no silicon channel, gate metal or fixed charge, and the layer was put at the interface by hand. The potentials have no explicit long-range electrostatics. PET-MAD's energies favour large dipoles more than r²SCAN's do, so it probably exaggerates differences between layers. The slab's free faces can set its gap. The melt's height is fixed by an assumed volume for each oxide, which the added thickness mostly repeats.", "note": "This is one small glass. Its step scatters from glass to glass by 0.6 to 1.2 V, depending on the layer, so only the mean of many is a prediction. A state's shares are as the DFT code divides it among the atoms, and another division would give other shares.", "zero_of_the_shifts": "The blank only adds HfO₂ to HfO₂, which should shift nothing, yet its vacuum step lies 0.26 ± 0.05 V from that of the stack with no layer, for an unknown cause. So the zero of these shifts is unsure by about that much, and those from the blank were mostly more negative than the measured ones.", "threshold_shift_of_all_cells_V": {"mean": -0.308, "standard_error": 0.065, "cells": 126, "mean_from_the_stack_with_no_layer": -0.053}, "r2SCAN": {"vacuum_step_hafnia_less_silica_eV": -0.751, "slab_gap_eV": 3.51, "highest_filled_state_shares": {"O": 0.95, "Si": 0.0, "Hf": 0.05, "Zr": 0.0, "Ca": 0.0}, "lowest_empty_state_shares": {"O": 0.36, "Si": 0.0, "Hf": 0.07, "Zr": 0.57, "Ca": 0.0}, "threshold_shift_V": -0.526, "largest_force_left_eV_per_angstrom": 0.245, "dopants": {"Ca": {"effective_coordination_number": 4.59, "oxygen_bond_angstrom": 2.347, "share_of_its_oxygens_on_Si": 0.0, "share_of_its_oxygens_on_Hf": 0.88}, "Zr": {"effective_coordination_number": 4.86, "oxygen_bond_angstrom": 2.066, "share_of_its_oxygens_on_Si": 0.16, "share_of_its_oxygens_on_Hf": 0.76}}, "Si_O_Si_bridges": 45, "oxygens_on_one_Si": 6, "O_O_bonds": 0}, "structure_from_the_learned_potentials": {"cell_angstrom": [10.5, 10.5, 29.0], "elements": "O O O O O O Si O Si Si Si O O O O O Si Si Si O O O O O O Si Si Si O O O Si O O O O Si O O O O Si O O O O Si Si O O Si Si O O Si O O O O O Si Si Si Si O O O Si O O O Si O O Hf O O Hf Hf Hf O O O Hf O O O O Hf O O O Hf O O Hf O O O O Hf O Hf O O Hf O O O O O O Hf Hf Hf O Hf Hf O O O Hf Hf O Hf O O O Hf O Hf O O O O O O O O Hf Hf O O Hf Zr Ca Zr O O O O O O O O Zr Zr O O Zr O O Ca Zr O O", "tags": "0100011001001011101011011001110111101000011011110111000011000001101010102222111211211221221221212221112212222111221111111222111212112121212222111111111111111111111111", "positions_angstrom": [[2.609, 7.785, 8.206], [7.976, 2.402, 9.862], [5.663, 5.964, 8.423], [4.306, 8.141, 6.257], [8.296, 1.01, 6.094], [9.088, 6.627, 11.894], [9.336, 0.067, 12.032], [8.242, 5.737, 7.418], [5.286, 4.387, 8.356], [8.712, 3.44, 10.888], [10.488, 8.053, 6.371], [6.395, 3.799, 7.347], [2.577, 10.224, 13.252], [2.153, 3.563, 5.637], [5.493, 3.377, 9.576], [1.227, 9.75, 9.366], [2.732, 4.34, 11.611], [8.825, 5.439, 5.931], [1.23, 8.158, 9.073], [3.838, 4.085, 7.694], [3.588, 9.774, 10.732], [3.463, 2.945, 12.079], [0.274, 1.742, 5.927], [5.836, 1.263, 10.686], [4.064, 7.969, 12.631], [6.728, 1.001, 6.424], [0.624, 3.317, 6.172], [4.716, 6.844, 11.583], [7.748, 6.996, 9.679], [9.895, 0.718, 10.692], [6.477, 1.127, 8.052], [4.758, 9.054, 9.824], [2.231, 1.992, 14.772], [6.172, 9.263, 10.653], [6.308, 6.653, 11.902], [6.797, 8.0, 7.441], [0.936, 3.453, 9.314], [1.538, 8.068, 5.853], [9.853, 0.628, 8.122], [2.889, 5.972, 6.182], [6.051, 10.086, 6.0], [10.434, 7.563, 11.89], [1.313, 1.87, 9.402], [4.785, 4.361, 5.277], [3.92, 5.469, 11.626], [2.147, 4.235, 10.07], [3.714, 9.533, 12.341], [0.341, 0.591, 9.387], [9.567, 6.902, 5.633], [10.105, 3.812, 10.162], [6.281, 0.05, 11.613], [7.699, 6.275, 11.129], [9.976, 4.324, 5.602], [4.895, 9.647, 8.322], [7.15, 6.618, 8.235], [6.222, 2.207, 5.44], [9.809, 9.05, 12.012], [0.869, 7.451, 10.519], [7.487, 4.775, 5.168], [0.604, 3.731, 7.726], [3.409, 4.463, 6.16], [5.507, 8.925, 7.003], [6.265, 3.812, 5.726], [6.465, 2.061, 9.423], [4.505, 7.481, 10.098], [0.049, 7.833, 8.023], [9.998, 0.781, 13.336], [2.859, 7.511, 6.622], [7.688, 4.694, 10.899], [9.984, 9.557, 6.022], [7.734, 0.181, 12.264], [9.77, 0.587, 6.515], [8.873, 3.598, 21.818], [1.88, 8.849, 21.825], [7.123, 10.262, 22.303], [3.623, 1.203, 23.832], [3.748, 9.967, 16.28], [7.5, 0.754, 18.666], [3.441, 0.663, 18.192], [5.375, 2.35, 23.406], [4.321, 3.614, 14.882], [8.734, 4.704, 18.027], [3.628, 8.894, 23.783], [7.104, 6.022, 18.512], [2.583, 5.493, 15.43], [1.876, 6.127, 22.015], [7.126, 6.453, 23.827], [1.742, 1.827, 17.521], [7.124, 5.012, 22.302], [1.875, 3.599, 21.82], [10.46, 4.744, 20.002], [5.378, 3.596, 21.819], [3.624, 10.262, 22.306], [0.12, 3.913, 14.977], [8.874, 8.847, 21.821], [5.913, 3.086, 16.085], [0.126, 6.453, 23.829], [5.373, 0.875, 22.017], [7.125, 1.204, 23.828], [0.128, 6.551, 16.154], [0.98, 5.607, 14.394], [10.074, 1.373, 15.829], [8.874, 2.35, 23.403], [3.626, 3.645, 23.777], [0.103, 7.385, 19.705], [1.877, 7.598, 23.407], [1.875, 0.877, 22.017], [0.124, 1.205, 23.83], [3.627, 6.451, 23.828], [7.063, 2.33, 19.759], [7.151, 4.83, 20.139], [3.923, 4.843, 20.131], [0.125, 10.264, 22.306], [3.625, 5.012, 22.301], [8.886, 3.57, 19.681], [2.106, 4.662, 17.88], [5.29, 3.373, 19.751], [3.594, 6.002, 18.602], [9.393, 1.819, 18.736], [4.038, 1.97, 19.57], [4.178, 2.263, 17.003], [5.376, 7.599, 23.403], [1.875, 2.35, 23.405], [0.124, 8.895, 23.781], [5.33, 8.631, 19.692], [3.597, 9.948, 20.025], [7.211, 9.975, 20.192], [8.875, 0.874, 22.015], [1.817, 8.619, 19.751], [5.373, 8.847, 21.818], [8.94, 8.568, 19.712], [5.3, 7.065, 18.104], [5.376, 6.124, 22.013], [6.877, 1.458, 16.914], [7.122, 8.896, 23.778], [1.998, 7.194, 18.139], [7.125, 3.646, 23.779], [3.623, 7.473, 20.001], [0.122, 3.646, 23.776], [0.125, 5.014, 22.302], [8.876, 7.599, 23.406], [8.876, 6.126, 22.015], [7.081, 7.504, 19.91], [0.137, 0.601, 17.66], [3.958, 1.997, 13.714], [9.047, 8.321, 16.08], [5.744, 10.318, 16.04], [5.65, 1.443, 14.716], [0.076, 9.905, 20.165], [0.581, 9.53, 15.879], [8.918, 9.838, 18.006], [5.665, 4.403, 17.849], [5.568, 10.152, 18.215], [1.591, 4.734, 12.66], [6.975, 8.988, 15.572], [9.18, 2.739, 14.43], [1.026, 0.381, 14.563], [8.726, 7.198, 18.03], [8.91, 3.001, 12.43], [2.609, 3.445, 16.354], [5.054, 10.465, 12.739], [1.762, 9.896, 18.188], [2.314, 8.124, 16.167], [0.106, 5.946, 18.179], [7.589, 3.584, 15.151], [0.71, 7.319, 13.277]]}, "structure_after_r2SCAN": {"cell_angstrom": [10.5, 10.5, 29.0], "elements": "O O O O O O Si O Si Si Si O O O O O Si Si Si O O O O O O Si Si Si O O O Si O O O O Si O O O O Si O O O O Si Si O O Si Si O O Si O O O O O Si Si Si Si O O O Si O O O Si O O Hf O O Hf Hf Hf O O O Hf O O O O Hf O O O Hf O O Hf O O O O Hf O Hf O O Hf O O O O O O Hf Hf Hf O Hf Hf O O O Hf Hf O Hf O O O Hf O Hf O O O O O O O O Hf Hf O O Hf Zr Ca Zr O O O O O O O O Zr Zr O O Zr O O Ca Zr O O", "tags": "0100011001001011101011011001110111101000011011110111000011000001101010102222111211211221221221212221112212222111221111111222111212112121212222111111111111111111111111", "positions_angstrom": [[2.609, 7.785, 8.206], [8.078, 2.431, 9.716], [5.663, 5.964, 8.423], [4.306, 8.141, 6.257], [8.296, 1.01, 6.094], [9.262, 6.569, 11.811], [9.578, 0.031, 12.01], [8.242, 5.737, 7.418], [5.286, 4.387, 8.356], [8.83, 3.35, 10.853], [10.488, 8.053, 6.371], [6.395, 3.799, 7.347], [2.695, 9.829, 13.338], [2.153, 3.563, 5.637], [5.533, 3.358, 9.562], [1.274, 9.74, 9.343], [2.948, 4.371, 11.303], [8.825, 5.439, 5.931], [1.253, 8.149, 9.056], [3.838, 4.085, 7.694], [3.76, 9.786, 10.822], [3.691, 2.987, 11.707], [0.274, 1.742, 5.927], [6.06, 1.379, 10.869], [4.297, 7.852, 12.626], [6.728, 1.001, 6.424], [0.624, 3.317, 6.172], [4.942, 6.819, 11.508], [7.811, 6.96, 9.653], [9.994, 0.763, 10.655], [6.477, 1.127, 8.052], [4.887, 9.114, 9.837], [3.032, 1.966, 14.274], [6.353, 9.377, 10.538], [6.51, 6.64, 11.894], [6.797, 8.0, 7.441], [1.025, 3.427, 9.265], [1.538, 8.068, 5.853], [9.853, 0.628, 8.122], [2.889, 5.972, 6.182], [6.051, 10.086, 6.0], [10.597, 7.51, 11.833], [1.413, 1.844, 9.305], [4.785, 4.361, 5.277], [4.186, 5.436, 11.358], [2.292, 4.263, 9.81], [3.901, 9.42, 12.414], [0.405, 0.591, 9.341], [9.567, 6.902, 5.633], [10.253, 3.752, 10.202], [6.513, 0.032, 11.64], [7.865, 6.218, 11.092], [9.976, 4.324, 5.602], [4.895, 9.647, 8.322], [7.15, 6.618, 8.235], [6.222, 2.207, 5.44], [10.006, 9.008, 11.85], [1.024, 7.376, 10.471], [7.487, 4.775, 5.168], [0.604, 3.731, 7.726], [3.409, 4.463, 6.16], [5.507, 8.925, 7.003], [6.265, 3.812, 5.726], [6.543, 2.074, 9.427], [4.713, 7.542, 10.071], [0.049, 7.833, 8.023], [10.343, 0.698, 13.267], [2.859, 7.511, 6.622], [7.831, 4.633, 10.899], [9.984, 9.557, 6.022], [7.969, 0.053, 12.274], [9.77, 0.587, 6.515], [9.664, 3.511, 21.346], [2.672, 8.762, 21.353], [7.915, 10.176, 21.831], [4.415, 1.116, 23.36], [4.545, 9.895, 15.816], [8.226, 0.695, 18.1], [4.259, 0.533, 17.699], [6.166, 2.263, 22.934], [5.031, 3.755, 14.498], [9.487, 4.614, 17.603], [4.42, 8.807, 23.311], [7.889, 5.958, 18.092], [2.981, 5.091, 14.935], [2.668, 6.04, 21.543], [7.918, 6.367, 23.355], [2.442, 1.584, 16.914], [7.916, 4.926, 21.83], [2.667, 3.512, 21.349], [11.224, 4.645, 19.559], [6.17, 3.509, 21.347], [4.416, 10.175, 21.835], [0.466, 3.671, 14.482], [9.666, 8.76, 21.349], [6.561, 3.184, 15.716], [0.918, 6.366, 23.358], [6.165, 0.789, 21.546], [7.917, 1.117, 23.356], [0.787, 6.449, 15.858], [1.288, 5.419, 14.12], [10.537, 1.38, 15.709], [9.666, 2.264, 22.931], [4.418, 3.558, 23.305], [0.912, 7.343, 19.3], [2.669, 7.511, 22.935], [2.667, 0.79, 21.545], [0.916, 1.118, 23.358], [4.419, 6.365, 23.356], [7.762, 2.273, 19.175], [7.907, 4.742, 19.689], [4.672, 4.776, 19.7], [0.917, 10.177, 21.834], [4.417, 4.926, 21.829], [9.624, 3.473, 19.231], [2.9, 4.544, 17.512], [6.001, 3.278, 19.319], [4.442, 5.902, 18.134], [10.129, 1.693, 18.432], [4.729, 1.909, 19.065], [4.935, 2.125, 16.498], [6.168, 7.512, 22.931], [2.667, 2.263, 22.933], [0.916, 8.808, 23.309], [6.152, 8.592, 19.202], [4.449, 9.854, 19.568], [7.968, 9.917, 19.687], [9.667, 0.787, 21.543], [2.688, 8.454, 19.299], [6.165, 8.76, 21.346], [9.681, 8.484, 19.251], [6.134, 7.058, 17.654], [6.168, 6.038, 21.541], [7.7, 1.518, 16.312], [7.914, 8.809, 23.306], [2.82, 7.075, 17.655], [7.917, 3.56, 23.307], [4.463, 7.377, 19.537], [0.914, 3.559, 23.304], [0.917, 4.927, 21.831], [9.668, 7.512, 22.934], [9.668, 6.039, 21.544], [7.869, 7.415, 19.507], [0.901, 0.362, 17.543], [4.7, 2.274, 13.224], [9.757, 8.25, 15.598], [6.457, 10.421, 15.414], [6.491, 1.663, 14.139], [0.868, 9.903, 19.59], [1.174, 9.596, 15.717], [9.608, 9.733, 17.562], [6.238, 4.418, 17.468], [6.355, 10.169, 17.673], [1.791, 4.834, 12.276], [7.741, 9.122, 15.052], [9.39, 2.567, 14.353], [1.48, 0.623, 14.494], [9.503, 7.126, 17.643], [8.961, 2.773, 12.342], [3.293, 3.33, 15.966], [5.289, 10.342, 12.798], [2.657, 9.726, 17.767], [2.945, 8.255, 15.668], [0.918, 5.87, 17.833], [8.16, 3.983, 14.971], [0.815, 7.254, 13.243]]}, "run_times": ["melt and quench of 2 cells with the learned potential PET-MAD, 64 runs (166 atoms): 1,982 to 6,646 s each on 4 vCPUs (AMD EPYC, Intel Xeon).", "r²SCAN relaxation, 126 runs (166 atoms): 110 to 870 s each on 16 vCPUs (AMD EPYC, Intel Xeon).", "HSE06 single point, 4 runs (166 atoms): 451 to 991 s each on 16 vCPUs (AMD EPYC, Intel Xeon)."]}